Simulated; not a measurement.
{"formula": "RbTlCu2Br4", "space_group": "I222", "property": "spin–orbit splittings at the band edges", "method": {"name": "r²SCAN with spin–orbit coupling", "program": "dft", "known_error": "In our tests on 11 semiconductors with no atom heavier than tellurium, r²SCAN's split-off energies were typically 5% under the measured ones (in Carrier and Wei, arXiv:cond-mat/0403409), while its gaps are usually too narrow, and its spin splittings have had only one test against measurement (Sakano et al., arXiv:1205.3005)."}, "notes": ["The bands, and so the gap, were made self-consistent with spin–orbit coupling, with no atom moved.", "Coordinates of k are in the reciprocal axes of the conventional cell.", "The remaining notes are on the crystal's structure and ground state.", "r²SCAN binds monovalent Cu in halides too weakly against divalent Cu and the metal, by 0.3 to 0.5 eV for each Cu atom in our tests against measurement. So it makes the real CuCl, CuBr and CuI unstable, and halides with less Cu too stable.", "r²SCAN+rVV10 puts Cu's and Ag's filled d levels too high, so such a compound's gap is typically 1 to 2 eV too narrow, and can close.", "With spin–orbit coupling a gap in r²SCAN+rVV10 is usually too narrow, so it needn't be nearer the real one than the gap without."], "values": {"r²SCAN_gap_without_the_coupling_eV": 2.59, "r²SCAN_gap_with_the_coupling_eV": 2.26, "valence_top_at": "zone-boundary point k = (0, 1, 0)", "conduction_bottom_at": "near k = (0, 0, 0.85)", "valence_spin_splitting_meV": 0, "valence_spin_splitting_coefficient_α_eV_Å": "under 0.05", "conduction_spin_splitting_meV": 280, "conduction_spin_splitting_coefficient_α_eV_Å": 1.3}, "structure": {"cell": {"a": 7.773, "b": 7.942, "c": 7.817}, "sites": [["Rb", "2a", 0, 0, 0], ["Tl", "2c", 0, 0, 0.5], ["Cu", "4j", 0, 0.5, 0.1675], ["Br", "8k", 0.2019, 0.3031, 0.7768]], "relaxed_in": "r²SCAN+rVV10", "starting_structure": "a calculated one from the Alexandria database"}, "ground_state": {"method": "r²SCAN+rVV10", "program": "dft", "energy_above_hull_meV_per_atom": 50, "magnetic_order": "none"}, "notes_on_the_results": {"notes": ["Without the coupling, neither edge is a threefold level that lies clear of the other bands, so no split-off energy is given.", "Spins at the valence edge: the band's two branches lie within 1 meV of each other. Near the zone-boundary point k = (0, 1, 0) they have no splitting that is linear in k, or one with a coefficient under 0.05 eV Å. The fit gives about 0.035, which is too small to be resolved here.", "Spins at the conduction edge: the band's two branches lie 278 meV apart. The edge lies 0.117 Å⁻¹ from the zone-boundary point k = (0, 1, 0), where time reversal makes them meet, and 86 meV lower than the band there. Near that point they part by 2αk, with a linear coefficient α of 1.34 eV Å along [0 0 1], 1.03 along [0 1 0], and 0.22 at right angles to both. The spins point towards the point or away from it, in a radial pattern, one way where k lies along [0 0 1] and the other way where it lies across that. Their component along any one axis makes up at most 85% of their squared length, with each direction of k weighted by its splitting squared. But the spin–orbit field that splits the branches keeps less to one axis than the spins do, since they follow it more fully along some axes than along others. The field's share, which is the largest α² over the sum of α² along α's three principal axes, is 62%, and counts as the overall share. Rashba's pattern makes up 0% of the spins' squared length, with the same weights."]}, "run_times": {"this_property": ["r²SCAN single point, 2 runs (8 atoms): 14 s (32 k-points) and 30 s (192 k-points) on 4 vCPUs (Intel Xeon).", "r²SCAN single point with band energies, 3 runs (8 atoms, 32 k-points): from 15 s (bands at 15 k-points) to 27 s (bands at 51 k-points) on 4 vCPUs (Intel Xeon), summing to 61 s.", "r²SCAN+SOC single point with band energies (8 atoms, 32 k-points, with a search for the band edges over many further k-points): 36 s on 16 vCPUs (Intel Xeon).", "Together these used 17 vCPU-minutes."]}}